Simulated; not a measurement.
{"formula": "SrAgNiF6", "space_group": "P2_1/c", "property": "phonon spectrum", "method": {"name": "harmonic phonons by finite displacements in r²SCAN+U", "program": "The DFT code for the forces and phonopy 4.13 for the interpolation, with our own scripts for the force constants and sums", "known_error": "In our tests of r²SCAN on magnetic insulators, mostly with a U, the highest optical frequency at Γ, without any longitudinal shift, was typically 1% from the measured one and at worst 35% (17 crystals), and the entropy, which lacks the spins' part, up to 22% too low (4)."}, "notes": ["The force constants are from frozen waves at 8 distinct wavevectors, on a superlattice that is at least 11 Å across.", "The LO–TO splitting is from Born charges and ε∞ found by perturbation theory with PBEsol+U, on the crystal as relaxed in PBEsol+U, with a U of 5 eV on Ag and 6.2 eV on Ni, so the longitudinal modes and the highest frequency are less sure than the rest.", "The optical frequencies at Γ are without the shift of the longitudinal modes.", "The sums over the modes are given whether or not the crystal survives to each temperature, and leave out anharmonicity, thermal expansion and the spins' part.", "The forces are those of its calculated ferrimagnetic order at 0 K.", "An instability between the calculated wavevectors could be missed, as could a weak one to a uniform strain.", "The Debye temperature is that of a Debye spectrum with the same mean frequency, and can lie far from the usual one, which rests on the sound waves.", "Wavevectors q are in the reciprocal axes of the conventional cell.", "The remaining notes are on the crystal's structure and ground state.", "r²SCAN+U can choose the wrong magnetic order, or give one to a crystal that really has none.", "With a U, an order of the d orbitals can distort a crystal far more than it really does."], "caution": "Some of these results are doubtful; see the notes after them.", "structure": {"cell": {"a": 5.711, "b": 9.956, "c": 8.741, "beta": 94.18}, "sites": [["Ag", "4e", 0.2412, 0.2175, 0.4889], ["Sr", "4e", 0.2647, 0.584, 0.3352], ["Ni", "4e", 0.2428, 0.5761, 0.7393], ["F", "4e", 0.0418, 0.0604, 0.6542], ["F", "4e", 0.0786, 0.7429, 0.6422], ["F", "4e", 0.1393, 0.079, 0.0881], ["F", "4e", 0.4083, 0.0761, 0.3416], ["F", "4e", 0.4348, 0.697, 0.8798], ["F", "4e", 0.487, 0.6059, 0.5989]], "relaxed_in": "r²SCAN+U (U = 2.4 eV on Ni)", "starting_structure": "a calculated one from the Alexandria database"}, "values": {"has_imaginary_modes": null, "highest_frequency_cm-1": 504, "optical_frequencies_at_gamma_cm-1": [36, 62, 63, 65, 68, 74, 76, 77, 77, 85, 86, 94, 94, 99, 100, 101, 102, 106, 108, 112, 113, 114, 123, 129, 132, 134, 140, 146, 148, 149, 154, 156, 157, 161, 172, 176, 178, 178, 186, 191, 191, 198, 200, 205, 205, 209, 213, 221, 223, 226, 226, 229, 232, 235, 237, 244, 248, 248, 256, 259, 264, 264, 268, 275, 275, 277, 282, 285, 285, 290, 294, 297, 300, 304, 305, 312, 313, 316, 323, 323, 324, 333, 335, 345, 350, 358, 358, 359, 363, 381, 388, 396, 396, 396, 409, 413, 420, 431, 433, 444, 455, 455, 455, 461, 467], "highest_longitudinal_frequency_at_gamma_cm-1": 504, "frequencies_at_zone_boundary_cm-1": {"q = (1/2, 0, 1/2)": [13, 13, 47, 47, 58, 58, 69, 69, 77, 77, 82, 82, 86, 86, 89, 89, 97, 97, 98, 98, 104, 104, 106, 106, 113, 113, 124, 124, 128, 128, 141, 141, 149, 149, 155, 155, 167, 167, 176, 176, 183, 183, 197, 197, 201, 201, 212, 212, 221, 221, 221, 221, 225, 225, 228, 228, 235, 235, 243, 243, 256, 256, 259, 259, 262, 262, 271, 271, 277, 277, 284, 284, 293, 293, 295, 295, 301, 301, 308, 308, 322, 322, 326, 326, 337, 337, 352, 352, 367, 367, 377, 377, 381, 381, 392, 392, 408, 408, 418, 418, 440, 440, 444, 444, 464, 464, 474, 474], "q = (1/2, 0, 0)": [17, 23, 36, 55, 57, 59, 66, 70, 76, 80, 82, 82, 85, 88, 88, 89, 92, 92, 97, 99, 102, 105, 106, 112, 112, 119, 132, 132, 133, 134, 136, 141, 145, 152, 153, 160, 160, 160, 161, 172, 185, 192, 192, 195, 197, 208, 209, 210, 215, 218, 219, 221, 224, 225, 230, 234, 235, 242, 243, 248, 248, 252, 262, 263, 263, 266, 268, 270, 277, 280, 282, 285, 292, 292, 295, 296, 301, 303, 308, 311, 319, 322, 322, 328, 334, 348, 348, 351, 360, 367, 374, 375, 377, 389, 393, 395, 407, 411, 412, 417, 431, 445, 448, 454, 457, 462, 475, 476], "q = (0, 1/2, 0)": [29, 29, 41, 41, 57, 57, 63, 63, 76, 76, 79, 79, 92, 92, 94, 94, 98, 98, 102, 102, 108, 108, 117, 117, 122, 122, 130, 130, 132, 132, 140, 140, 153, 153, 155, 155, 163, 163, 182, 182, 189, 189, 191, 191, 199, 199, 205, 205, 211, 211, 223, 223, 227, 227, 229, 229, 237, 237, 246, 246, 254, 254, 261, 261, 267, 267, 275, 275, 280, 280, 289, 289, 296, 296, 299, 299, 304, 304, 315, 315, 322, 322, 324, 324, 342, 342, 343, 343, 358, 358, 362, 362, 388, 388, 397, 397, 399, 399, 427, 427, 436, 436, 452, 452, 457, 457, 463, 463], "q = (0, 1/2, 1/2)": [32, 32, 55, 55, 55, 55, 58, 58, 72, 72, 77, 77, 88, 88, 95, 95, 100, 100, 108, 108, 112, 112, 113, 113, 118, 118, 124, 124, 134, 134, 145, 145, 152, 152, 164, 164, 172, 172, 172, 172, 182, 182, 190, 190, 196, 196, 208, 208, 213, 213, 218, 218, 230, 230, 234, 234, 238, 238, 246, 246, 254, 254, 260, 260, 271, 271, 272, 272, 281, 281, 284, 284, 294, 294, 298, 298, 303, 303, 319, 319, 321, 321, 326, 326, 338, 338, 343, 343, 355, 355, 364, 364, 389, 389, 396, 396, 408, 408, 418, 418, 444, 444, 445, 445, 461, 461, 462, 462], "q = (1/2, 1/2, 1/2)": [40, 40, 40, 40, 63, 63, 69, 69, 72, 72, 82, 82, 83, 83, 86, 86, 93, 93, 100, 100, 108, 108, 111, 111, 120, 120, 124, 124, 134, 134, 135, 135, 145, 145, 151, 151, 164, 164, 171, 171, 190, 190, 191, 191, 206, 206, 210, 210, 217, 217, 219, 219, 229, 229, 231, 231, 236, 236, 246, 246, 251, 251, 257, 257, 267, 267, 269, 269, 278, 278, 283, 283, 293, 293, 294, 294, 304, 304, 306, 306, 322, 322, 329, 329, 340, 340, 349, 349, 368, 368, 376, 376, 382, 382, 388, 388, 407, 407, 420, 420, 440, 440, 445, 445, 464, 464, 473, 473], "q = (1/2, 1/2, 0)": [41, 41, 53, 53, 55, 55, 65, 65, 70, 70, 83, 83, 84, 84, 91, 91, 94, 94, 100, 100, 101, 101, 109, 109, 121, 121, 127, 127, 134, 134, 145, 145, 148, 148, 154, 154, 156, 156, 170, 170, 179, 179, 196, 196, 199, 199, 212, 212, 216, 216, 219, 219, 227, 227, 236, 236, 239, 239, 245, 245, 256, 256, 258, 258, 262, 262, 268, 268, 277, 277, 285, 285, 288, 288, 295, 295, 300, 300, 311, 311, 324, 324, 327, 327, 337, 337, 350, 350, 365, 365, 377, 377, 382, 382, 400, 400, 403, 403, 421, 421, 431, 431, 452, 452, 462, 462, 474, 474], "q = (0, 0, 1/2)": [42, 42, 47, 47, 55, 55, 64, 64, 71, 71, 79, 79, 81, 81, 92, 92, 96, 96, 101, 101, 112, 112, 116, 116, 119, 119, 130, 130, 137, 137, 142, 142, 152, 152, 167, 167, 170, 170, 176, 176, 182, 182, 187, 187, 197, 197, 207, 207, 212, 212, 216, 216, 229, 229, 236, 236, 236, 236, 246, 246, 251, 251, 260, 260, 267, 267, 276, 276, 284, 284, 286, 286, 292, 292, 297, 297, 308, 308, 316, 316, 323, 323, 328, 328, 330, 330, 346, 346, 355, 355, 365, 365, 387, 387, 393, 393, 409, 409, 420, 420, 439, 439, 448, 448, 459, 459, 467, 467]}, "dispersion_cm-1": {"(ζ, 0, 0)": {"ζ = 0": [0, 0, 0, 36, 62, 63, 65, 68, 74, 76, 77, 77, 85, 86, 94, 94, 99, "…", 455, 455, 461, 467, 497], "ζ = 1/4*": [22, 35, 40, 42, 46, 64, 64, 72, 73, 75, 79, 80, 84, 88, 90, "…", 446, 457, 467, 468, 490], "ζ = 1/2": [17, 23, 36, 55, 57, 59, 66, 70, 76, 80, 82, 82, 85, 88, 88, "…", 454, 457, 462, 475, 476]}, "(0, ζ, 0)": {"ζ = 0": [0, 0, 0, 52, 62, 63, 65, 69, 74, 76, 77, 77, 85, 86, 94, 97, 99, "…", 455, 455, 459, 461, 467], "ζ = 1/4*": [14, 21, 35, 44, 55, 61, 63, 69, 69, 79, 80, 82, 84, 90, 90, 95, "…", 454, 457, 457, 461, 466], "ζ = 1/2": [29, 29, 41, 41, 57, 57, 63, 63, 76, 76, 79, 79, 92, 92, 94, 94, 98, 98, 102, 102, 108, 108, 117, 117, 122, 122, 131, 131, 132, 132, "…", 427, 427, 436, 436, 452, 452, 457, 457, 463, 463]}, "(0, 0, ζ)": {"ζ = 0": [0, 0, 0, 36, 62, 63, 65, 68, 74, 76, 77, 81, 85, 90, 94, 94, 100, "…", 455, 455, 461, 467, 474], "ζ = 1/4*": [22, 24, 38, 44, 58, 61, 64, 65, 70, 72, 79, 81, 82, 85, 93, "…", 452, 457, 461, 466, 471], "ζ = 1/2": [42, 42, 47, 47, 55, 55, 64, 64, 71, 71, 79, 79, 81, 81, 92, 92, 96, 96, 101, 101, 112, 112, 116, 116, 119, 119, 130, 130, 137, 137, "…", 420, 420, 439, 439, 448, 448, 459, 459, 467, 467]}}, "density_of_states": {"bin_width_cm-1": 40, "percent_of_modes": [2, 9, 13, 10, 8, 12, 11, 10, 8, 6, 5, 6, 0]}, "mean_frequency_cm-1": 233, "mean_frequency_by_element_cm-1": {"Ag": 134, "Sr": 136, "Ni": 237, "F": 265}, "debye_temperature_of_the_mean_frequency_K": 447, "widest_gap_cm-1": 0, "zero_point_energy_meV_per_atom": 43.3, "vibrational_free_energy_meV_per_atom": {"50 K": 43, "100 K": 40, "200 K": 25, "298 K": 1, "600 K": -115, "1000 K": -326}, "vibrational_entropy_J_per_K_mol_atoms": {"50 K": 2.9, "100 K": 8.6, "200 K": 19.6, "298 K": 27.9, "600 K": 44.2, "1000 K": 56.7}, "isochoric_heat_capacity_J_per_K_mol_atoms": {"50 K": 5.2, "100 K": 11.9, "200 K": 19.3, "298 K": 22.0, "600 K": 24.2, "1000 K": 24.7}, "isochoric_specific_heat_at_298_K_J_per_g_K": 0.539, "mean_on_site_force_constant_N_per_m": {"Ag": 161, "Sr": 127, "Ni": 248, "F": 93}, "rms_displacement_along_one_axis_at_298_K_Å": null, "rms_displacement_along_one_axis_at_0_K_Å": null, "rms_displacement_by_axis_at_298_K_Å": null}, "ground_state": {"method": "r²SCAN+U", "program": "dft", "energy_above_hull_meV_per_atom": 90, "magnetic_order": "ferrimagnetic"}, "notes_on_the_results": {"notes": ["No mode is imaginary at the wavevectors that were calculated. Between them the interpolation dips to 18i cm⁻¹ in a few modes, which is probably its own error. Calculated directly at q = (1/3, 0, −1/3), where it gave 15i, the lowest mode is 11 cm⁻¹.", "The mode of 13 cm⁻¹ at q = (1/2, 0, 1/2) is within the calculation's noise of zero, and so might be imaginary.", "The zone's boundary is listed only where a wave doubles the cell. The softest mode there has 64% of its kinetic energy on F and 20% on Sr. F moves furthest.", "The spectrum has no gap wider than 6 cm⁻¹.", "The displacements are unsettled and may be far off, and the sums at 50 to 200 K are less sure than the rest, since they rest on the longest waves, which the interpolation makes too soft.", "Its d or f orbitals are ordered, and how its modes split depends on which of their states the search found.", "The dispersion's lines are in the reciprocal axes of the conventional cell, and run from Γ up to the wave that doubles the primitive cell. A point with * is interpolated, which is least sure for the lowest branches, and can make a real mode imaginary. At ζ = 0 the longitudinal modes have their shift for that direction. Here the interpolation may well make the lowest modes too soft. Only the lowest and the highest modes are listed, and … stands for the rest.", "The remaining notes are on the crystal's structure and ground state.", "The crystal's relaxation began in space group P-31c with 18 atoms in the primitive cell, and didn't keep that symmetry.", "The crystal has moments on Ag, which has no U, and in our tests on such compounds the gap in r²SCAN+U was typically a third of HSE06's."]}, "run_times": {"this_property": ["r²SCAN+U single point, 109 runs (spin-polarised): from 3.7 min (72 atoms, 64 k-points) to 34 min (144 atoms, 32 k-points) on 16 vCPUs, summing to 20 h.", "r²SCAN+U single point, 195 runs (spin-polarised): from 7.5 min (144 atoms, 32 k-points) to 32 min (216 atoms, 24 k-points) on 32 vCPUs (Intel Xeon), summing to 51 h.", "PBEsol+U single point, 5 runs (spin-polarised): from 18 s (72 atoms, 12 k-points) to 5.7 min (72 atoms, 54 k-points) on 16 vCPUs, summing to 13 min.", "PBEsol+U search for the lowest filling of the orbitals (72 atoms, 4 k-points, spin-polarised, light settings): 83 s on 16 vCPUs (Intel Xeon).", "PBEsol+U relaxation (72 atoms, 24 k-points, spin-polarised, 7 steps): 2.7 min on 16 vCPUs (Intel Xeon).", "PBEsol+U single point with band energies, 2 runs (36 atoms, 84 k-points, spin-polarised): 58 s (bands at 15 k-points) and 2.4 min (bands at 100 k-points) on 16 vCPUs (Intel Xeon).", "PBEsol+U DFPT permittivity and Born charges with their ground state (36 atoms, 54 k-points, further k-points of its own for the field's response, spin-polarised): 9.9 min on 16 vCPUs (Intel Xeon).", "phonopy, phonon spectrum and thermal properties from given force constants (36 atoms): 12 s on 4 vCPUs (AMD EPYC).", "phonopy, phonon density of states from given force constants (36 atoms): 4 s on 4 vCPUs (AMD EPYC).", "phonopy, phonon dispersion from given force constants (36 atoms): 2 s on 4 vCPUs (Intel Xeon).", "Together these used 1975 vCPU-hours."]}}